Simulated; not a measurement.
{"material": "amorphous SiO₂/largely crystalline HfO₂ with an oxide layer of 75% Al and 25% Nb", "family": "dipole layers between amorphous silica and largely crystalline hafnia", "design": {"dopant": "Nb", "codopant": "Al", "share": 75}, "added_cations_1e14_per_cm2": {"Al": 5.44, "Nb": 1.81}, "method": "Learned potentials made this structure. NEP89 quenched the two films, and PET-MAD relaxed them, and then, with every mass set to 25 u, melted the middle of the stack at 5000 K, held it at 3200 K for 4.5 ps, cooled it to 1400 K in 9 ps and then to 100 K, and relaxed it. r²SCAN at 500 eV (PAW, Γ point, dipole correction) then relaxed it for up to 12 steps, towards 0.12 eV/Å. Atoms tagged 0 stayed where the potentials put them, and those tagged 2 moved as one body. The undoped stacks' and crystalline oxides' values were calculated beforehand in the DFT code, with the same PAW files. A threshold shift is the vacuum step of a blank, which is the same stack with a layer of HfO₂, less this stack's.", "check_against_measurements": "This method missed its check: for six elements, differences between mean shifts were 0.32 V off, where 0.25 was allowed and predicting no change gives 0.44. That supports a large change's direction, and not its size. The other quantities are unchecked. Measured with Al alone, in other stacks: +40 mV for each 10¹⁴/cm² (Suarez-Segovia et al., IEEE Electron Device Letters), and +0.12 V for 0.56 nm of its oxide (Zheng et al., IEEE Transactions on Electron Devices, 2022). No measured shift was compared for Nb.", "limits": "There is no silicon channel, gate metal or fixed charge, and the layer was put at the interface by hand. The potentials have no explicit long-range electrostatics. PET-MAD's energies favour large dipoles more than r²SCAN's do, so it probably exaggerates differences between layers. The slab's free faces can set its gap. The melt's height is fixed by an assumed volume for each oxide, which the added thickness mostly repeats.", "note": "This is one small glass. Its step scatters from glass to glass by 0.6 to 1.2 V, depending on the layer, so only the mean of many is a prediction. A state's shares are as the DFT code divides it among the atoms, and another division would give other shares.", "zero_of_the_shifts": "The blank only adds HfO₂ to HfO₂, which should shift nothing, yet its vacuum step lies 0.26 ± 0.05 V from that of the stack with no layer, for an unknown cause. So the zero of these shifts is unsure by about that much, and those from the blank were mostly more negative than the measured ones.", "threshold_shift_of_all_cells_V": {"mean": 0.291, "standard_error": 0.074, "cells": 128, "mean_from_the_stack_with_no_layer": 0.556}, "r2SCAN": {"vacuum_step_hafnia_less_silica_eV": -2.08, "slab_gap_eV": 3.477, "highest_filled_state_shares": {"O": 0.95, "Si": 0.0, "Hf": 0.03, "Nb": 0.01, "Al": 0.01}, "lowest_empty_state_shares": {"O": 0.33, "Si": 0.01, "Hf": 0.07, "Nb": 0.58, "Al": 0.01}, "threshold_shift_V": 0.555, "largest_force_left_eV_per_angstrom": 0.101, "dopants": {"Al": {"effective_coordination_number": 4.18, "oxygen_bond_angstrom": 1.799, "share_of_its_oxygens_on_Si": 0.22, "share_of_its_oxygens_on_Hf": 0.78}, "Nb": {"effective_coordination_number": 4.75, "oxygen_bond_angstrom": 1.942, "share_of_its_oxygens_on_Si": 0.3, "share_of_its_oxygens_on_Hf": 0.6}}, "Si_O_Si_bridges": 42, "oxygens_on_one_Si": 13, "O_O_bonds": 0}, "structure_from_the_learned_potentials": {"cell_angstrom": [10.5, 10.5, 29.0], "elements": "O Si Si O O O Si O O O O Si O Si Si O Si Si O O O Si Si O O O O O O O O O Si O O O Si Si O O O Si O O O O Si O Si O Si O O O O Si O O Si Si O O Si Si O O Si O Si O O O Hf O O Hf O O Hf O O O Hf Hf Hf O O Hf O O Hf O O Hf O O O Hf O O O O O O Hf Hf O O O O O O O O O O O Hf Hf O O O O O O Hf Hf O O Hf O O Hf Hf Hf O O O O Hf O Hf Hf Hf O O Nb O O Al O O Al O Al Al Al O Al Nb O O O O O O", "tags": "1101111001111010111110111011011110010100000000110000011001111100100100001221221122211221221112221111111221112112122212211121221222112222211112211111111111111111111111", "positions_angstrom": [[1.381, 2.474, 9.728], [1.752, 8.049, 9.532], [0.545, 3.571, 8.911], [0.424, 2.656, 12.274], [0.089, 4.708, 10.009], [8.411, 3.286, 12.09], [4.475, 1.879, 11.744], [4.433, 6.752, 5.324], [5.133, 9.379, 5.82], [8.538, 9.435, 10.482], [4.856, 5.51, 9.546], [10.052, 6.156, 10.569], [6.964, 0.899, 15.5], [8.955, 9.348, 6.961], [2.065, 10.162, 14.85], [5.259, 4.156, 5.38], [4.414, 8.488, 15.875], [7.193, 9.325, 11.398], [2.232, 9.391, 13.377], [4.798, 1.548, 10.16], [6.788, 5.247, 12.477], [8.358, 6.497, 8.214], [2.678, 9.969, 11.915], [5.81, 2.705, 12.216], [3.237, 2.787, 12.317], [4.256, 7.725, 7.761], [8.701, 6.505, 9.752], [9.578, 6.088, 12.074], [6.817, 6.023, 8.138], [2.043, 1.299, 14.64], [5.528, 8.527, 14.746], [7.27, 8.026, 12.356], [5.843, 0.478, 9.51], [9.848, 2.943, 7.937], [9.446, 10.3, 8.175], [4.049, 0.328, 12.218], [4.066, 5.213, 5.758], [0.664, 1.691, 10.951], [5.896, 3.523, 7.79], [5.955, 1.586, 5.865], [10.474, 4.151, 5.647], [6.244, 3.152, 6.244], [1.408, 8.662, 7.998], [2.59, 8.597, 5.757], [10.284, 9.016, 6.035], [8.441, 7.936, 7.534], [6.909, 3.836, 11.736], [9.743, 1.254, 10.398], [6.064, 0.06, 6.478], [7.864, 3.404, 6.058], [1.165, 8.214, 6.464], [2.559, 4.74, 5.31], [1.379, 4.453, 7.814], [7.375, 1.049, 9.428], [1.525, 0.498, 11.482], [1.242, 4.994, 6.262], [0.971, 6.608, 6.293], [2.544, 6.652, 9.348], [9.543, 3.033, 13.178], [8.784, 0.263, 9.582], [5.945, 9.561, 10.342], [6.886, 4.035, 10.109], [9.262, 3.897, 6.722], [3.867, 6.323, 8.551], [2.633, 8.953, 10.609], [5.434, 0.229, 7.978], [4.122, 8.143, 6.163], [0.45, 7.494, 10.295], [6.134, 4.733, 8.852], [9.126, 5.378, 7.364], [7.634, 10.082, 6.321], [3.843, 5.244, 7.357], [3.696, 2.27, 18.222], [5.54, 7.591, 21.873], [5.539, 10.314, 21.679], [0.261, 2.144, 18.299], [9.039, 7.59, 21.871], [7.291, 5.104, 23.634], [0.372, 7.203, 18.278], [6.756, 3.835, 19.638], [9.042, 10.314, 21.68], [0.289, 2.664, 23.684], [9.04, 3.812, 23.261], [8.878, 4.508, 19.668], [6.988, 9.819, 14.303], [3.789, 5.105, 23.634], [9.038, 2.34, 21.871], [3.784, 7.324, 18.393], [3.789, 7.913, 23.686], [7.289, 2.663, 23.69], [9.039, 10.054, 19.478], [0.12, 8.847, 19.622], [9.211, 8.188, 17.503], [9.041, 9.061, 23.263], [0.29, 7.913, 23.686], [0.29, 10.355, 23.637], [0.252, 0.861, 19.991], [2.032, 4.667, 19.592], [8.679, 6.475, 14.43], [1.925, 3.317, 18.028], [7.585, 6.309, 19.966], [7.302, 0.897, 20.038], [2.04, 8.394, 18.159], [0.288, 5.105, 23.634], [2.04, 3.811, 23.261], [7.452, 7.073, 18.152], [3.782, 6.142, 20.08], [7.228, 8.961, 19.154], [7.289, 10.354, 23.637], [3.932, 8.901, 19.691], [5.529, 5.858, 18.305], [9.041, 5.064, 21.677], [3.731, 0.908, 20.016], [2.04, 10.314, 21.68], [5.54, 5.065, 21.678], [5.54, 2.34, 21.874], [3.885, 3.652, 19.714], [5.54, 3.811, 23.261], [7.289, 6.476, 22.161], [2.034, 0.843, 18.052], [9.18, 5.669, 17.991], [0.441, 6.194, 19.986], [2.04, 2.339, 21.872], [3.414, 9.754, 15.7], [3.79, 2.664, 23.687], [3.789, 1.224, 22.162], [1.951, 3.081, 13.821], [7.29, 7.913, 23.688], [2.039, 5.065, 21.678], [2.04, 9.061, 23.262], [0.279, 3.667, 19.806], [9.438, 0.343, 17.601], [0.289, 6.475, 22.16], [5.54, 9.061, 23.263], [0.288, 1.225, 22.161], [2.039, 7.591, 21.87], [3.79, 10.355, 23.638], [8.812, 2.617, 18.952], [10.388, 4.104, 14.12], [2.031, 10.001, 19.527], [2.216, 5.898, 17.942], [7.289, 1.225, 22.163], [3.789, 6.476, 22.16], [5.533, 10.187, 19.55], [9.19, 1.738, 14.093], [5.575, 1.256, 18.282], [9.185, 5.315, 15.645], [0.789, 9.652, 15.675], [3.527, 7.088, 16.114], [6.024, 4.54, 17.036], [5.171, 8.515, 17.373], [8.621, 9.234, 15.047], [7.051, 2.278, 18.788], [2.539, 4.516, 14.974], [9.695, 9.538, 16.337], [5.254, 4.839, 19.872], [7.997, 6.468, 12.712], [7.971, 3.907, 14.874], [2.219, 5.785, 16.087], [8.251, 2.279, 15.736], [9.871, 2.882, 16.58], [7.116, 3.113, 17.144], [4.555, 3.613, 17.033], [7.098, 0.031, 12.475], [0.442, 6.158, 16.142], [7.242, 5.777, 16.496]]}, "structure_after_r2SCAN": {"cell_angstrom": [10.5, 10.5, 29.0], "elements": "O Si Si O O O Si O O O O Si O Si Si O Si Si O O O Si Si O O O O O O O O O Si O O O Si Si O O O Si O O O O Si O Si O Si O O O O Si O O Si Si O O Si Si O O Si O Si O O O Hf O O Hf O O Hf O O O Hf Hf Hf O O Hf O O Hf O O Hf O O O Hf O O O O O O Hf Hf O O O O O O O O O O O Hf Hf O O O O O O Hf Hf O O Hf O O Hf Hf Hf O O O O Hf O Hf Hf Hf O O Nb O O Al O O Al O Al Al Al O Al Nb O O O O O O", "tags": "1101111001111010111110111011011110010100000000110000011001111100100100001221221122211221221112221111111221112112122212211121221222112222211112211111111111111111111111", "positions_angstrom": [[1.358, 2.447, 9.727], [1.746, 8.032, 9.5], [0.545, 3.571, 8.911], [0.401, 2.62, 12.266], [0.105, 4.701, 10.008], [8.445, 3.246, 11.996], [4.522, 1.76, 11.749], [4.433, 6.752, 5.324], [5.133, 9.379, 5.82], [8.53, 9.363, 10.468], [4.861, 5.517, 9.548], [10.07, 6.143, 10.554], [7.03, 0.342, 15.401], [8.955, 9.348, 6.961], [2.117, 9.751, 14.767], [5.259, 4.156, 5.38], [4.436, 8.017, 15.839], [7.177, 9.234, 11.352], [2.289, 9.145, 13.237], [4.803, 1.473, 10.159], [6.781, 5.148, 12.481], [8.358, 6.497, 8.214], [2.706, 9.898, 11.859], [5.851, 2.606, 12.198], [3.266, 2.624, 12.32], [4.256, 7.725, 7.761], [8.704, 6.491, 9.756], [9.616, 6.048, 12.067], [6.817, 6.023, 8.138], [2.087, 0.894, 14.663], [5.618, 8.0, 14.781], [7.28, 7.906, 12.32], [5.853, 0.423, 9.503], [9.848, 2.943, 7.937], [9.446, 10.3, 8.175], [4.097, 0.205, 12.204], [4.066, 5.213, 5.758], [0.669, 1.654, 10.96], [5.896, 3.523, 7.79], [5.955, 1.586, 5.865], [10.474, 4.151, 5.647], [6.244, 3.152, 6.244], [1.408, 8.662, 7.998], [2.59, 8.597, 5.757], [10.284, 9.016, 6.035], [8.441, 7.936, 7.534], [6.92, 3.757, 11.702], [9.768, 1.144, 10.432], [6.064, 0.06, 6.478], [7.864, 3.404, 6.058], [1.165, 8.214, 6.464], [2.559, 4.74, 5.31], [1.379, 4.453, 7.814], [7.382, 0.998, 9.467], [1.573, 0.507, 11.561], [1.242, 4.994, 6.262], [0.971, 6.608, 6.293], [2.536, 6.633, 9.34], [9.444, 2.916, 13.202], [8.791, 0.208, 9.594], [5.944, 9.478, 10.295], [6.88, 4.009, 10.092], [9.262, 3.897, 6.722], [3.867, 6.323, 8.551], [2.632, 8.983, 10.505], [5.434, 0.229, 7.978], [4.122, 8.143, 6.163], [0.454, 7.486, 10.287], [6.134, 4.733, 8.852], [9.126, 5.378, 7.364], [7.634, 10.082, 6.321], [3.843, 5.244, 7.357], [3.772, 1.507, 17.976], [5.599, 6.716, 21.677], [5.597, 9.439, 21.484], [0.344, 1.295, 18.131], [9.098, 6.715, 21.676], [7.35, 4.229, 23.439], [0.418, 6.452, 18.132], [6.801, 3.04, 19.396], [9.101, 9.439, 21.484], [0.348, 1.789, 23.489], [9.098, 2.936, 23.066], [8.962, 3.686, 19.459], [7.031, 9.275, 14.174], [3.847, 4.23, 23.439], [9.096, 1.465, 21.676], [3.839, 6.599, 18.289], [3.847, 7.038, 23.491], [7.348, 1.788, 23.494], [9.063, 9.24, 19.338], [0.117, 8.0, 19.473], [9.244, 7.39, 17.239], [9.1, 8.185, 23.067], [0.349, 7.038, 23.49], [0.349, 9.48, 23.441], [0.325, 0.023, 19.837], [2.085, 3.858, 19.37], [8.654, 6.191, 14.39], [1.985, 2.537, 17.811], [7.671, 5.458, 19.802], [7.328, 0.082, 19.819], [2.082, 7.649, 18.034], [0.347, 4.23, 23.439], [2.099, 2.936, 23.065], [7.534, 6.294, 18.035], [3.833, 5.296, 19.891], [7.283, 8.126, 19.003], [7.348, 9.478, 23.441], [3.958, 8.068, 19.654], [5.597, 5.147, 18.139], [9.1, 4.189, 21.481], [3.814, 0.084, 19.79], [2.099, 9.438, 21.484], [5.599, 4.19, 21.483], [5.599, 1.465, 21.678], [3.946, 2.833, 19.498], [5.599, 2.936, 23.066], [7.348, 5.601, 21.965], [2.104, 0.054, 17.893], [9.255, 4.891, 17.779], [0.482, 5.332, 19.79], [2.099, 1.464, 21.676], [3.48, 9.294, 15.586], [3.848, 1.789, 23.492], [3.848, 0.349, 21.967], [1.945, 2.674, 13.788], [7.349, 7.037, 23.493], [2.097, 4.189, 21.482], [2.099, 8.185, 23.066], [0.346, 2.828, 19.61], [9.562, -0.512, 17.541], [0.347, 5.6, 21.964], [5.599, 8.186, 23.067], [0.347, 0.35, 21.966], [2.098, 6.716, 21.674], [3.848, 9.48, 23.442], [8.87, 1.8, 18.735], [10.45, 3.854, 14.198], [2.083, 9.217, 19.366], [2.289, 5.175, 17.767], [7.347, 0.35, 21.967], [3.848, 5.601, 21.965], [5.554, 9.383, 19.287], [9.217, 1.396, 13.78], [5.654, 0.506, 18.041], [9.223, 4.951, 15.492], [0.877, 9.094, 15.534], [3.591, 6.591, 16.026], [6.096, 3.861, 16.824], [5.099, 8.06, 17.381], [8.73, 8.825, 14.861], [7.114, 1.505, 18.532], [2.65, 4.052, 14.899], [9.798, 8.829, 16.181], [5.303, 4.019, 19.667], [8.02, 6.333, 12.673], [8.195, 3.428, 14.626], [2.274, 5.334, 15.937], [8.365, 1.642, 15.49], [10.004, 1.823, 16.356], [7.282, 2.523, 16.899], [4.669, 2.872, 16.851], [7.024, -0.148, 12.505], [0.531, 5.751, 16.019], [7.256, 5.157, 16.305]]}, "run_times": ["melt and quench of 2 cells with the learned potential PET-MAD, 64 runs (166 atoms): 2,433 to 7,485 s each on 4 vCPUs (AMD EPYC, Intel Xeon).", "r²SCAN relaxation, 128 runs (166 atoms): 93 to 1,123 s each on 16 vCPUs (AMD EPYC, Intel Xeon).", "HSE06 single point, 4 runs (166 atoms): 483 to 681 s each on 16 vCPUs (AMD EPYC)."]}